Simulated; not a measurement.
{"formula": "BaCa2Au6", "space_group": "Immm", "property": "optical response and colour of a metal", "method": {"name": "r²SCAN", "program": "dft", "known_error": "In our tests on 21 metals, its reflectance near 633 nm missed the measured one by 4 percentage points in the median, but by 19 to 28 in copper, TiN and AuAl₂, and in an earlier test by 38 in VN."}, "notes": ["The spectrum is that of independent particles, without local fields or spin–orbit coupling. The free electrons' damping isn't calculated, but taken as 0.1 eV. The transitions between bands are smeared by 0.1 eV, and their lifetimes, which would smooth peaks and dips, are left out.", "A reflectance is a flat surface's at normal incidence, and the colour is that of its mirror reflection in daylight. They and ε are means over polarisations. The film is free-standing and has that mean ε, and the sunlight is AM1.5G. The sphere is far smaller than the wavelength, and a value for a range is a mean over photon energy. The dip is the lowest clear local minimum from 390 to 750 nm, and its place is only rough.", "r²SCAN puts the filled d bands of Au too high, so any transitions from them begin too low, in a true metal by some tenths of an eV.", "The lowest plasmon is taken as the first energy at which ε₁ rises through zero with an ε₂ under 2, or under 5 if that zero is sharp. The strongest peak of energy loss can lie far higher. Over 8 eV ε₁ often grazes zero, so the plasmon can be many eV wide, and another zero could have counted. Its energy hasn't been tested against measurement."], "values": {"unscreened_plasma_energy_of_free_electrons_eV": 4.01, "least_unscreened_plasma_energy_over_polarisations_eV": 3.8, "polarisation_of_plasmon_and_onset": "none, as they are those of the mean ε", "lowest_plasmon_eV": 8.64, "interband_onset_eV": null, "reflectance_percent": {"450 nm": 48, "550 nm": 51, "633 nm": 50, "650 nm": 48}, "permittivity_at_633_nm": {"ε1": 0.64, "ε2": 16}, "dip_in_reflectance": {"wavelength_nm": 710, "reflectance_percent": 45}, "interband_ε2": {"0.5 eV": 37, "0.75 eV": 19, "1 eV": 16, "1.25 eV": 14, "1.5 eV": 15, "2 eV": 16, "3 eV": 8.2, "5 eV": 5.8}, "colour_CIELAB": {"L*": 76, "a*": -1, "b*": 3, "C*": 4}, "sunlight_absorbed_by_an_opaque_piece_percent": 48, "daylight_through_a_10_nm_film_percent": 33, "width_of_hyperbolic_range_eV": 0.0, "absorption_of_a_small_sphere_in_water_um2_per_um3": {"400 to 700 nm": 22, "700 to 1350 nm": 8.9}, "mean_interband_ε2_from_800_to_2500_nm": 18}, "structure": {"cell": {"a": 3.93, "b": 7.936, "c": 14.305}, "sites": [["Ba", "2a", 0, 0, 0], ["Ca", "4j", 0.5, 0, 0.3592], ["Au", "4h", 0, 0.1733, 0.5], ["Au", "8l", 0, 0.3007, 0.3193]], "relaxed_in": "r²SCAN", "starting_structure": "a calculated one from the Alexandria database"}, "ground_state": {"method": "r²SCAN", "program": "dft", "energy_above_hull_meV_per_atom": 73, "magnetic_order": "none"}, "notes_on_the_results": {"notes": ["The free electrons' plasma energy is 4.01 eV (3.8 along a, 4.1 along b and 4.2 along c). The mean ε₁ first rises through zero at 1.28 eV, but with an ε₂ of 15 that is too damped to count as a plasmon. The lowest zero that is sharp, or has little loss, is the plasmon at 8.64 eV.", "Up to 8 eV, the mean ε₂ of the transitions between bands has a local peak of 7.0 at 4.5 eV. It is already over 1 at 0.3 eV, the lowest energy that is looked at, so no onset is given. A clear window, in which it stays under 1 just above the plasmon, is looked for only where the plasmon lies under 5 eV.", "At 633 nm, by axis, ε is 8.5 + 16i along a, 3.5 + 11i along b and −10 + 23i along c. Depending on the polarisation, it reflects 44% along a, 39% along b and 65% along c, a contrast of 26 points.", "The absorption of a small sphere of it in water has no strong, clear peak between 0.5 and 5 eV, but rises to 71 μm² per μm³ by 5 eV. The sphere's plasmon needs ε₁ near −3.5 and a small ε₂.", "From 1.60 eV to 3.10 eV, ε₁ is negative for one polarisation and positive for another, and that is the widest of several such stretches. But to count as hyperbolic it has to be larger in size than ε₂ in both, and no such range is 0.05 eV wide. Within that stretch it comes nearest at 2.33 eV, where ε is −1.5 + 12i along a, 5.0 + 10i along b and −9.1 + 10i along c."]}, "run_times": {"this_property": ["r²SCAN single point with independent-particle optics (9 atoms, 288 k-points, 144-point k-mesh for the optics, 151 bands, k·p interpolation between the k-points): 2.1 min on 4 vCPUs (AMD EPYC)."]}}